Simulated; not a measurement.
{"formula": "Zr3Cu2In3", "space_group": "P-62m", "property": "plasma frequency and Fermi velocity", "method": {"name": "r²SCAN", "program": "The DFT code and BoltzTraP2 26.3.1", "known_error": "In our tests on 28 metals, its plasma frequencies missed the measured ones by 13% in the median and were mostly too high, most of all in the magnets Fe and FeSn, at 1.7 and 2.6 times the measured."}, "notes": ["BoltzTraP2 interpolated the bands from 294 irreducible k-points. The sums over the Fermi surface are at 300 K, without spin–orbit coupling. The plasma frequency is Drude's, unscreened. All electrons are taken to have one mean free path λ, which isn't calculated. Correlations that make electrons heavier are left out."], "values": {"plasma_frequency_eV": 2.33, "rms_fermi_velocity_1e5_m_per_s": 2.32, "resistivity_times_mean_free_path_1e-16_ohm_m2": 23.3, "lowest_plasma_frequency_eV": 2.19, "highest_plasma_frequency_eV": 2.58, "resistivity_times_mean_free_path_along_best_axis_1e-16_ohm_m2": 21.0, "resistivity_times_mean_free_path_along_worst_axis_1e-16_ohm_m2": 24.7}, "structure": {"cell": {"a": 7.363, "c": 3.338}, "sites": [["Zr", "3f", 0.4125, 0, 0], ["Cu", "2d", "1/3", "2/3", 0.5], ["In", "3g", 0.7612, 0, 0.5]], "relaxed_in": "r²SCAN", "starting_structure": "a calculated one from the Alexandria database"}, "ground_state": {"method": "r²SCAN", "program": "dft", "energy_above_hull_meV_per_atom": 31, "magnetic_order": "none"}, "notes_on_the_results": {"notes": ["The plasma frequency is 2.19 eV in the ab plane and 2.58 along c, with a root mean square of 2.33. On their own k-mesh, these sums have 0.76 states per eV and atom at the Fermi level.", "The resistivity times λ is 24.7 × 10⁻¹⁶ Ω m² in the ab plane and 21.0 along c, with a harmonic mean of 23.3."]}, "run_times": {"this_property": ["r²SCAN single point with band energies, 2 runs (8 atoms, 324 k-points): 19 s (bands at 64 k-points) and 30 s (bands at 132 k-points) on 4 vCPUs (AMD EPYC).", "r²SCAN single point with band energies, 3 runs (8 atoms, 324 k-points): from 14 s (bands at 294 k-points) to 25 s (bands at 320 k-points) on 16 vCPUs (AMD EPYC), summing to 62 s.", "BoltzTraP2, band interpolation and Boltzmann transport, 3 runs (8 atoms, 7 bands): from 3 s (294 irreducible k-points) to 4 s (132 irreducible k-points) on 4 vCPUs (AMD EPYC), summing to 11 s.", "Together these used 21 vCPU-minutes."]}}